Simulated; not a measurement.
{"title": "Co-reactant's ligand exchange, on hydroxylated wurtzite ZnO(0001), with 5.6 bridging OH per nm²: first Ga(NMe₂)₃ monomer binds at O–H and loses NMe₂ as HNMe₂; and in this step H₂O replaces the grafted group's NMe₂ with OH, releasing HNMe₂", "sort": "co-reactant's ligand exchange", "process": "Steps of this sort occur in a co-reactant's half-cycle of atomic layer deposition. These molecules and this surface are one of many combinations that were calculated for comparison, and need not be a working process.", "equation": "O–Ga(NMe₂)₂* + H₂O → O–Ga(NMe₂)(OH)* + HNMe₂", "notation": "A star marks what is bound to the surface. The atoms before a grafted atom count the surface's hydrogens that its ligands have taken, and it may be bonded to more. NMe₂ is dimethylamido.", "surface": "hydroxylated wurtzite ZnO(0001), with 5.6 bridging OH per nm², carrying the product of O–H* + Ga(NMe₂)₃ → O–Ga(NMe₂)₂* + HNMe₂. Its Ga atom is bonded to one O and one OH of the face's own", "molecules": ["Ga(NMe₂)₃, tris(dimethylamido)gallium", "H₂O, water", "HNMe₂, dimethylamine"], "series": [{"series": "on several surfaces: first Ga(NMe₂)₃ monomer binds at X–H and loses NMe₂ as HNMe₂; and in this step H₂O replaces the grafted group's NMe₂ with OH, releasing HNMe₂", "what_changes": "the surface", "here": "hydroxylated wurtzite ZnO(0001), with 5.6 bridging OH per nm²"}, {"series": "on hydroxylated wurtzite ZnO(0001), with 5.6 bridging OH per nm²: first M(NMe₂)₃ binds at O–H and loses NMe₂ as HNMe₂; and in this step H₂O replaces the grafted group's NMe₂ with OH, releasing HNMe₂", "what_changes": "the central atom M", "here": "Ga"}, {"series": "on hydroxylated wurtzite ZnO(0001), with 5.6 bridging OH per nm²: first GaL₃ binds at O–H and loses L as HL; and in this step H₂O replaces the grafted group's L with OH, releasing HL", "what_changes": "the ligand L", "here": "NMe₂"}], "method": {"slab": "The slab was cut from the bulk crystal, with 4 bilayers, of which the lowest 2 are held. It has one OH for every two top Zn, at places that were sought with the learned potential PET-MAD and ranked in r²SCAN+rVV10. Its back has H on half of the O, which fills its bands. The cell has r²SCAN+rVV10's own lattice constants. The slab is undoped, so the field of the crystal's spontaneous polarisation isn't screened by carriers. For this record DFT relaxed all but the 54 held atoms of the slab's 132 (GaZn₄₈C₄H₂₃N₂O₅₄), in a periodic cell of 11.17 by 11.17 Å at 120° (1.08 nm²) that is 30 Å high.", "dft": "Plane-wave PAW DFT in our DFT code, with a cutoff of 540 eV (around which the plane waves fade out), the Γ point alone, Gaussian smearing of 0.01 eV and a dipole correction. Each gas is one molecule in a box, at the same cutoff. Structures were converged on r²SCAN+rVV10's own forces, to 0.03 eV/Å unless a doubt says otherwise, by our optimiser, in which a learned potential only chooses the next point. Each energy is then a single point with a search for lower electronic states, magnetic ones included. The values in HSE06-D3(BJ), rev-vdW-DF2 and RPBE are such single points on r²SCAN+rVV10's structures, and not those methods' own minima or saddles. RPBE has no dispersion term, so can put a state that dispersion binds, as it does a large adsorbed molecule, far too high.", "search": "Paths were searched with the potential PET-MAD (PET-MAD-S 1.6, learned from r²SCAN without spin), with D3(BJ) added. From 4 choices of reacting atoms it relaxed 193 poses with the bonds half made, tried to climb from 33 of them to saddles, and drove the bonds from 20 other starts, and found 8 paths, repeats included. The choices were of these sorts: at the grafted Ga, with the molecule's hydrogen going straight to the NMe₂; at the grafted Ga, with the molecule's proton passed on by an OH bonded to one Ga and one Zn. A second learned potential made 142 further searches for saddles and relaxed 200 poses of the adsorbed gas. 6 of the lowest paths were then tried in DFT. The record gives one that runs downhill from the gas if there is one, and otherwise the lowest, preferring those without side reactions. Each saddle has a negative curvature in DFT, and was followed down on both sides. A lower path, or another reaction altogether, may exist. Any barrier between the gas and the path's start wasn't searched for in DFT.", "zero_point_terms": "They are harmonic, from the vibrations of 17 atoms at and around the reacting bonds, with all the others held. Each is for r²SCAN+rVV10's own states, and needn't suit a method whose value is between others.", "warnings": "The optimiser's points go through the program's interface for dynamics, which can warn of a trajectory's energy whenever the search jumps to an unrelated structure. A real change of electronic state at a given structure shows against its single point, and is then listed as a doubt."}, "known_errors": ["This sort of step missed our check against measurements. Against 4 measured apparent activation energies, of silanes with silica's OH and of water with Al–CH₃, with zero-point terms added, r²SCAN+rVV10 was off by 0.27 eV on average (31% of their mean size), and too low in 2. On the same structures the error was 0.26 eV (30%) in HSE06-D3(BJ), 0.28 eV (33%) in rev-vdW-DF2, 0.48 eV (56%) in RPBE. Of 5 differences over 0.3 eV between those cases, r²SCAN+rVV10 had the right sign in 3, and was off by 0.45 eV (55%) on average. One reference was measured in supercritical CO₂, and one is our slope through two measured rates. No barrier of a metal precursor, or on a nitride, was checked. As a rough test of energies, one molecule's ligand exchanges in r²SCAN+rVV10 released this share of a whole cycle's measured heat, which includes the film's condensation: 72% for Al₂O₃.", "In 97 random steps of this kind, searched with one potential, a second search with twice the tries found a path more than 0.1 eV lower, or one with no barrier, in 16, where barriers averaged 0.9 eV. Three slower ones hadn't ended, and neither search can find a mechanism that wasn't among its routes.", "On our structures, mostly of non-metals, VASP's single points repeated 133 of r²SCAN+rVV10's barriers to 0.008 eV on average (1% of their mean size), and 159 reaction energies to 0.012 eV (1%). A finer k-mesh moved such values by under 0.01 eV on average (under 1%), and by 0.17 eV at most.", "Energies are electronic ones, extrapolated to no smearing, with no zero-point, thermal or entropy terms and no spin–orbit coupling. They hold for this slab and coverage, and the slab's size wasn't varied for this case."], "doubts": ["Some of these results are doubtful; see the notes after them."], "reacting_bonds": {"site_and_mechanism": "at the grafted Ga, with the molecule's hydrogen going straight to the NMe₂", "bonds_to_form": ["H134–N125", "Ga114–O133"], "bonds_to_break": ["O133–H134"], "bonds_free_to_break_or_stay": ["Ga114–N125"]}, "outcome": "One saddle was found on the path.", "values": [{"quantity": "barrier", "definition": "The energy of the saddle less that of the adsorbed complex. The path itself starts 0.88 eV above the latter, and no barrier between those two was calculated.", "eV": {"r²SCAN+rVV10": 1.23, "HSE06-D3(BJ)": 1.32, "rev-vdW-DF2": 1.16, "RPBE": 1.09}, "agreement": "The slab's 3 methods with dispersion span 0.16 eV, or 13% of r²SCAN+rVV10's value.", "zero_point_term_to_add_eV": {"r²SCAN+rVV10": -0.13}}, {"quantity": "saddle's energy from the gas", "definition": "The energy of the saddle less that of the reactants apart. It's negative where the saddle lies below the gas's level.", "eV": {"r²SCAN+rVV10": -0.12, "HSE06-D3(BJ)": 0.03, "rev-vdW-DF2": -0.05, "RPBE": 0.42}, "agreement": "The slab's 3 methods with dispersion lie on both sides of zero, and span 0.15 eV, or 125% of r²SCAN+rVV10's value. RPBE, without dispersion, has the opposite sign to r²SCAN+rVV10.", "zero_point_term_to_add_eV": {"r²SCAN+rVV10": 0.01}}, {"quantity": "reverse barrier", "definition": "The energy of the saddle less that of the path's end.", "eV": {"r²SCAN+rVV10": 0.63, "HSE06-D3(BJ)": 0.59, "rev-vdW-DF2": 0.49, "RPBE": 0.33}, "agreement": "The slab's 3 methods with dispersion span 0.14 eV, or 22% of r²SCAN+rVV10's value.", "zero_point_term_to_add_eV": {"r²SCAN+rVV10": -0.16}}, {"quantity": "adsorption energy", "definition": "The energy of the adsorbed complex less that of the reactants apart. It's negative where the gas binds. The value includes a change of the surface's own, in which Zn93–O104 parted. Only places near the reacting sites were searched.", "eV": {"r²SCAN+rVV10": -1.35, "HSE06-D3(BJ)": -1.29, "rev-vdW-DF2": -1.2, "RPBE": -0.67}, "agreement": "The slab's 3 methods with dispersion agree on the sign, and span 0.15 eV, or 11% of r²SCAN+rVV10's value. RPBE, without dispersion, has the same sign as r²SCAN+rVV10.", "zero_point_term_to_add_eV": {"r²SCAN+rVV10": 0.13}}, {"quantity": "reaction energy", "definition": "The energy of the products apart less that of the reactants apart. It's negative where the step releases energy. The surface after was relaxed from this path's end, and may not be in its lowest form.", "eV": {"r²SCAN+rVV10": -0.42, "HSE06-D3(BJ)": -0.37, "rev-vdW-DF2": -0.38, "RPBE": -0.58}, "agreement": "The slab's 3 methods with dispersion agree on the sign, and span 0.05 eV, or 12% of r²SCAN+rVV10's value. RPBE, without dispersion, has the same sign as r²SCAN+rVV10.", "zero_point_term_to_add_eV": {"r²SCAN+rVV10": 0.08}}, {"quantity": "reaction energy before anything leaves", "definition": "The energy of the path's end less that of the reactants apart.", "eV": {"r²SCAN+rVV10": -0.75, "HSE06-D3(BJ)": -0.56, "rev-vdW-DF2": -0.54, "RPBE": 0.09}, "agreement": "The slab's 3 methods with dispersion agree on the sign, and span 0.21 eV, or 28% of r²SCAN+rVV10's value. RPBE, without dispersion, has the opposite sign to r²SCAN+rVV10.", "zero_point_term_to_add_eV": {"r²SCAN+rVV10": 0.17}}, {"quantity": "desorption energy of what leaves", "definition": "The energy of the products apart less that of the path's end. It includes the surface's relaxation afterwards, and no barrier to it was searched for.", "eV": {"r²SCAN+rVV10": 0.33, "HSE06-D3(BJ)": 0.19, "rev-vdW-DF2": 0.16, "RPBE": -0.67}, "agreement": "The slab's 3 methods with dispersion agree on the sign, and span 0.17 eV, or 52% of r²SCAN+rVV10's value. RPBE, without dispersion, has the opposite sign to r²SCAN+rVV10.", "zero_point_term_to_add_eV": {"r²SCAN+rVV10": -0.09}}], "rate_constants": {"about": "log₁₀ of rates in s⁻¹ over one saddle at one site, by harmonic transition-state theory. Each takes its method's energies, and r²SCAN+rVV10's quantum vibrations of the atoms that the zero-point terms cover, with those under 50 cm⁻¹ raised to that. The spread is that of the methods with dispersion. It isn't the whole error, since tunnelling, other paths, anharmonic motion and the other atoms' entropy are left out. None is given where a barrier is too low for the theory, or from a molecule that the method binds by under 3kT. They haven't been checked against measurements, and aren't rates of growth or etching.", "tables": [{"of": "From the gas over the saddle. It's for a free site and an ideal gas at 1 Torr, and holds while adsorbed molecules mostly desorb again. None is given where they would mostly fill the site.", "rates": [{"celsius": 300, "log10_per_second": {"r²SCAN+rVV10": 3.1, "HSE06-D3(BJ)": 1.7, "rev-vdW-DF2": 2.4, "RPBE": -1.7}, "spread_in_decades": 1.4}, {"celsius": 400, "log10_per_second": {"r²SCAN+rVV10": 2.9, "HSE06-D3(BJ)": 1.8, "rev-vdW-DF2": 2.4, "RPBE": -1.1}, "spread_in_decades": 1.1}]}, {"of": "From the adsorbed complex over the saddle. The molecule can desorb instead, so this doesn't rank gases by how readily they react.", "rates": [{"celsius": 100, "log10_per_second": {"r²SCAN+rVV10": -2.1, "HSE06-D3(BJ)": -3.3, "rev-vdW-DF2": -1.1, "RPBE": -0.2}, "spread_in_decades": 2.2}, {"celsius": 200, "log10_per_second": {"r²SCAN+rVV10": 1.2, "HSE06-D3(BJ)": 0.2, "rev-vdW-DF2": 2.0, "RPBE": 2.7}, "spread_in_decades": 1.8}, {"celsius": 300, "log10_per_second": {"r²SCAN+rVV10": 3.3, "HSE06-D3(BJ)": 2.5, "rev-vdW-DF2": 4.0, "RPBE": 4.6}, "spread_in_decades": 1.5}, {"celsius": 400, "log10_per_second": {"r²SCAN+rVV10": 4.9, "HSE06-D3(BJ)": 4.2, "rev-vdW-DF2": 5.4, "RPBE": 5.9}, "spread_in_decades": 1.2}]}, {"of": "Backwards from the path's end over the saddle. The molecule can desorb instead, so this doesn't rank gases by how readily they react.", "rates": [{"celsius": 100, "log10_per_second": {"r²SCAN+rVV10": 6.4, "HSE06-D3(BJ)": 6.9, "rev-vdW-DF2": null, "RPBE": null}}, {"celsius": 200, "log10_per_second": {"r²SCAN+rVV10": 7.8, "HSE06-D3(BJ)": null, "rev-vdW-DF2": null, "RPBE": null}}, {"celsius": 300, "log10_per_second": {"r²SCAN+rVV10": 8.7, "HSE06-D3(BJ)": null, "rev-vdW-DF2": null, "RPBE": null}}, {"celsius": 400, "log10_per_second": {"r²SCAN+rVV10": 9.4, "HSE06-D3(BJ)": null, "rev-vdW-DF2": null, "RPBE": null}}]}]}, "notes": ["A separate search over sites and conformers found no product of this equation alone that lies more than 0.05 eV below this path's."], "states": {"about": "All of these are r²SCAN+rVV10's, unless a key names another method. An atom's number is its place in the cell, and a bonded neighbour is any atom within about 1.3 times the sum of the covalent radii, which at a saddle can be a mere contact. Energies count from the surface before the step, with any arriving gas far away. An imaginary wavenumber is from DFT's curvature along a direction that the optimiser's model gave, so its size is a lower limit. Stiff vibrations are the harmonic ones above 1300 cm⁻¹, of the atoms around the reacting bonds alone. A slab's gap and edges are those of the whole thin slab at its k-points, surface states and underside included, so they aren't the material's own. Where a molecule has no bound empty level, its LUMO is a state of its box. The dipole is the whole cell's, and is positive where its positive end is on top.", "in_order": [{"state": "the surface before the step", "is": "a minimum", "lengths_Å": {"Ga114–N125": 1.85}, "bonded_neighbours_Å": {"Ga114": "O103 1.78, O106 1.94, N125 1.85, N116 2.00", "N125": "C124 1.44, C126 1.44, Ga114 1.85"}, "bader_charges_e": {"Ga114": 1.81, "N125": -1.25}, "gap_eV": {"r²SCAN+rVV10": 0.49, "HSE06-D3(BJ)": 1.55}, "band_edges_from_the_vacuum_eV": {"r²SCAN+rVV10": {"highest_filled": -4.45, "lowest_empty": -3.95}, "HSE06-D3(BJ)": {"highest_filled": -5.1, "lowest_empty": -3.54}}, "dipole_e_Å": -0.46}, {"state": "the arriving gas", "is": "a molecule of H₂O", "lengths_Å": {"O133–H134": 0.96}, "stiff_vibrations_per_cm": [1642, 3811, 3913], "bonded_neighbours_Å": {"O133": "H134 0.96, H135 0.96", "H134": "O133 0.96"}, "bader_charges_e": {"O133": -1.13, "H134": 0.57}, "homo_lumo_gap_eV": {"r²SCAN+rVV10": 7.22, "HSE06-D3(BJ)": 7.97}}, {"state": "the adsorbed complex", "is": "a minimum off the path, the lowest that was found with the gas whole, which may lie at another site", "energy_eV": -1.35, "lengths_Å": {"O133–H134": 1.0, "O133–Zn93": 2.04, "H134–O104": 1.66}, "bonded_neighbours_Å": {"Zn93": "O84 1.94, O81 1.96, O86 1.98, O133 2.04", "O104": "H109 0.96, Zn98 2.04, Zn96 2.19", "O133": "H134 1.00, H135 1.00, Zn93 2.04", "H134": "O133 1.00"}, "bader_charges_e": {"Zn93": 1.3, "O104": -1.24, "O133": -1.27, "H134": 0.64, "sum over the atoms from the gas": 0.01}, "gap_eV": {"r²SCAN+rVV10": 0.36, "HSE06-D3(BJ)": 1.42}, "dipole_e_Å": -0.53, "other_bonds_since_the_reactants": "Zn93–O133 formed, and Zn93–O104 parted"}, {"state": "the path's start", "is": "a minimum", "energy_eV": -0.47, "lengths_Å": {"H134–N125": 2.1, "Ga114–O133": 3.56, "O133–H134": 0.98, "Ga114–N125": 1.87}}, {"state": "the saddle", "is": "a saddle", "energy_eV": -0.12, "lengths_Å": {"H134–N125": 1.29, "Ga114–O133": 2.19, "O133–H134": 1.22, "Ga114–N125": 2.02}, "angles_deg": {"O133–H134–N125": 145, "Ga114–N125–H134": 75, "H134–O133–Ga114": 69, "N125–Ga114–O133": 69}, "imaginary_wavenumber_per_cm": 883, "bonded_neighbours_Å": {"Ga114": "O103 1.78, O106 2.03, O133 2.19, N116 1.99, N125 2.02", "N125": "H134 1.29, C124 1.45, C126 1.45, Ga114 2.02", "O133": "H135 0.96, H134 1.22, Ga114 2.19", "H134": "O133 1.22, N125 1.29"}, "bader_charges_e": {"Ga114": 1.85, "N125": -1.21, "O133": -1.23, "H134": 0.56}, "gap_eV": {"r²SCAN+rVV10": 1.46, "HSE06-D3(BJ)": 2.63}, "dipole_e_Å": -0.34}, {"state": "the path's end", "is": "a minimum", "energy_eV": -0.75, "lengths_Å": {"H134–N125": 1.02, "Ga114–O133": 1.85, "O133–H134": 2.17, "Ga114–N125": 2.34}, "bonded_neighbours_Å": {"Ga114": "O103 1.80, O133 1.85, O106 1.96, N116 2.07, N125 2.34", "N125": "H134 1.02, C126 1.45, C124 1.46, Ga114 2.34", "O133": "H135 0.96, Ga114 1.85", "H134": "N125 1.02"}, "bader_charges_e": {"Ga114": 1.9, "N125": -1.08, "O133": -1.24, "H134": 0.4}, "gap_eV": {"r²SCAN+rVV10": 1.45, "HSE06-D3(BJ)": 2.64}, "dipole_e_Å": -0.28}, {"state": "the surface after the step", "is": "a minimum", "lengths_Å": {"Ga114–O133": 1.81}, "stiff_vibrations_per_cm": [3837, 3860], "bonded_neighbours_Å": {"Ga114": "O103 1.78, O133 1.81, O106 1.92, N116 1.98", "O133": "H135 0.96, Ga114 1.81"}, "bader_charges_e": {"Ga114": 1.87, "O133": -1.24}, "gap_eV": {"r²SCAN+rVV10": 1.52, "HSE06-D3(BJ)": 2.74}, "band_edges_from_the_vacuum_eV": {"r²SCAN+rVV10": {"highest_filled": -5.55, "lowest_empty": -4.02}, "HSE06-D3(BJ)": {"highest_filled": -6.33, "lowest_empty": -3.59}}, "dipole_e_Å": -0.5}, {"state": "the leaving gas", "is": "a molecule of C₂H₇N", "lengths_Å": {"H134–N125": 1.01}, "bonded_neighbours_Å": {"N125": "H134 1.01, C126 1.45, C124 1.45", "H134": "N125 1.01"}, "bader_charges_e": {"N125": -1.03, "H134": 0.34}, "homo_lumo_gap_eV": {"r²SCAN+rVV10": 5.14, "HSE06-D3(BJ)": 5.59}}]}, "structures": {"about": "Positions in Å of the reacting groups and the atoms that hold them, with the vacuum along +z. The slab is periodic in its plane, so two bonded atoms may be printed a cell apart. The minima and saddles are r²SCAN+rVV10's.", "the path's start": "O103 -1.45 9.85 17.19; O106 -1.85 6.85 17.38; Ga114 -0.92 8.41 18.10; N116 0.89 7.82 17.57; C124 -0.60 7.86 20.95; N125 -1.10 8.75 19.93; C126 -2.36 9.36 20.33; H127 0.38 7.46 20.68; H128 -1.27 7.00 21.15; H129 -0.48 8.39 21.90; H130 -2.71 10.02 19.53; H131 -2.22 9.96 21.24; H132 -3.15 8.62 20.55; O133 0.55 11.31 19.56; H134 -0.02 10.53 19.70; H135 0.15 11.78 18.81", "the saddle": "O103 -1.57 9.88 17.28; O106 -1.79 6.82 17.29; Ga114 -0.97 8.46 18.17; N116 0.84 7.86 17.61; C124 -1.89 6.87 20.56; N125 -2.06 8.11 19.83; C126 -3.45 8.49 19.69; H127 -0.83 6.67 20.72; H128 -2.32 6.01 20.03; H129 -2.38 6.92 21.55; H130 -3.51 9.44 19.14; H131 -3.94 8.60 20.66; H132 -4.02 7.74 19.11; O133 -0.19 9.60 19.87; H134 -1.22 9.03 20.17; H135 -0.37 10.52 19.67", "the path's end": "O103 -1.40 9.72 17.35; O106 -1.55 6.61 17.35; Ga114 -0.93 8.23 18.24; N116 1.00 7.93 17.55; C124 -3.30 6.91 20.09; N125 -2.95 8.16 19.43; C126 -4.07 8.77 18.75; H127 -2.41 6.50 20.56; H128 -3.68 6.19 19.35; H129 -4.09 7.03 20.84; H130 -3.73 9.68 18.25; H131 -4.91 8.99 19.43; H132 -4.44 8.07 17.99; O133 -0.49 8.12 20.04; H134 -2.55 8.78 20.12; H135 0.46 8.15 20.21"}, "notes_on_the_results": {"doubts": ["The path's start lies 0.88 eV above the adsorbed complex. No path up to it was converged, so a higher saddle may lie there. Or a much easier way may start from that complex.", "Another proposed path, which might be lower, came to nothing in DFT. What stays took another site.", "In the adsorbed complex, from which the barrier counts, the gas is bonded to Zn93 and not to the reacting site. It binds there by 1.35 eV in r²SCAN+rVV10, so much of that value may be its release, and not the reaction's own barrier."]}, "run_times": ["search for the lowest product with the learned potential PET-MAD and D3(BJ), 2 runs (135 to 142 atoms): 508 to 1,123 s each on 16 vCPUs (AMD EPYC).", "first guesses at the step's saddles with the learned potential PET-MAD and D3(BJ), 2 runs (135 to 142 atoms): 571 to 674 s each on 16 vCPUs (AMD EPYC).", "relaxations with a learned potential, and not DFT, 3 runs (125 to 135 atoms): 33 to 56 s each on one shared H100.", "checks of the proposed structures with the learned potential PET-MAD and D3(BJ), 3 runs (135 to 142 atoms): 68 to 282 s each on 8 vCPUs (AMD EPYC, Intel Xeon).", "r²SCAN+rVV10 relaxation in our DFT code, with the learned potential PET-MAD choosing the steps, 16 runs (114 to 135 atoms): 32 to 227 s each on 16 vCPUs (AMD EPYC, Intel Xeon).", "r²SCAN+rVV10 single point in our DFT code, with a search for lower electronic states, 19 runs (114 to 135 atoms): 41 to 206 s each on 16 vCPUs (AMD EPYC, AMD EPYC 9755, Intel Xeon).", "r²SCAN+rVV10 relaxation of a molecule in our DFT code, with the learned potential PET-MAD choosing the steps (28 atoms): 26 s on 16 vCPUs (AMD EPYC).", "r²SCAN+rVV10 single point of a molecule in our DFT code, with a search for lower electronic states (28 atoms): 31 s on 16 vCPUs (AMD EPYC).", "search for the step's paths with the learned potential PET-MAD and D3(BJ) (135 atoms): 8,915 s on 16 vCPUs (AMD EPYC).", "searches for saddles and their ends with a learned potential, and not DFT, 3 runs (135 atoms): 38 to 895 s each on one shared H100.", "turning groups about their bonds, with no energies: 2 s on 4 vCPUs (AMD EPYC).", "r²SCAN+rVV10 relaxation of a molecule in our DFT code, with the learned potential PET-MAD choosing the steps, 3 runs (3 to 10 atoms): 12 to 28 s each on 8 vCPUs (AMD EPYC, Intel Xeon).", "r²SCAN+rVV10 single point of a molecule in our DFT code, with a search for lower electronic states, 3 runs (3 to 10 atoms): 15 to 34 s each on 8 vCPUs (AMD EPYC, AMD EPYC 9755, Intel Xeon).", "r²SCAN+rVV10 search for saddles and their ends in our DFT code, with the learned potential PET-MAD choosing the steps (135 atoms): 5,641 s on 16 vCPUs (Intel Xeon).", "rev-vdW-DF2 single point of a molecule in our DFT code, with a search for lower electronic states, 2 runs (3 to 10 atoms): 11 to 17 s each on 8 vCPUs (AMD EPYC, AMD EPYC 9755).", "RPBE single point of a molecule in our DFT code, with a search for lower electronic states, 2 runs (3 to 10 atoms): 6 to 16 s each on 8 vCPUs (AMD EPYC, AMD EPYC 9755).", "HSE06-D3(BJ) single point of a molecule in our DFT code, with a search for lower electronic states, 2 runs (3 to 10 atoms): 12 to 24 s each on 8 vCPUs (AMD EPYC, AMD EPYC 9755).", "rev-vdW-DF2 single point in our DFT code, with a search for lower electronic states (132 atoms): 88 s on 16 vCPUs (AMD EPYC 9755).", "RPBE single point in our DFT code, with a search for lower electronic states (132 atoms): 125 s on 16 vCPUs (Intel Xeon).", "HSE06-D3(BJ) single point in our DFT code, with a search for lower electronic states (132 atoms): 20 s on one H100.", "rev-vdW-DF2 single points on 4 structures in our DFT code, with a search for lower electronic states (135 atoms): 463 s on 16 vCPUs (AMD EPYC 9755).", "RPBE single points on 4 structures in our DFT code, with a search for lower electronic states (135 atoms): 382 s on 16 vCPUs (Intel Xeon).", "HSE06-D3(BJ) single points on 4 structures in our DFT code, with a search for lower electronic states (135 atoms): 60 s on one H100.", "r²SCAN+rVV10 force constants by finite differences in our DFT code, 5 runs (125 to 135 atoms): 619 to 1,742 s each on 16 vCPUs (AMD EPYC, AMD EPYC 9755, Intel Xeon).", "r²SCAN+rVV10 force constants by finite differences in our DFT code, 2 runs (3 to 10 atoms): 35 to 173 s each on 8 vCPUs (AMD EPYC)."]}